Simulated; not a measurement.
{"formula": "ZnO", "space_group": "P6_3mc", "property": "point defect", "of": {"defect": "N on O's site"}, "method": {"name": "r²SCAN supercell at one k-point, searched from several starting structures in PBEsol, corrected for its size, and set against HSE06's band edges, with the energies of the states that are stable or nearly so from a larger supercell of 140 atoms", "program": "VASP 6.6.1, with our DFT code for the band edges and the permittivity, and pydefect 0.10.1 for the correction", "known_error": "Twenty-four acceptors' levels were 0.26 eV from measured ones on average, and mostly too deep; formation energies were 0.5 eV off for Schottky and Frenkel pairs, nearly all in halides, and a like calculation of neutral oxygen vacancies was 0.8 eV off; those tests had no larger supercell, with which 21 acceptors' error fell from 0.22 to 0.16 eV."}, "notes": ["Charges from +1 to −1 were calculated, in a supercell of 72 atoms whose images lie 9.7 Å apart. There, at one mean-value k-point, away from Γ, VASP relaxed eleven defect structures with PBEsol, and then, with r²SCAN, the best at each charge that the defect held. A relaxation stops, often at its first step in the second functional, once it is predicted to gain under 4 meV more in the first or 8 meV in the second, and that gain is counted. One that runs out of steps may have up to 50 meV left. The size correction (after Kumagai and Oba) uses a static permittivity of 8.8 to 9.7 by axis.", "N₂ and O₂ are taken as no richer than at 1000 K and 1 bar, and all else is at 0 K.", "The remaining notes are on the crystal's structure and ground state.", "The gap of an oxide of Zn, Cd, In or tetravalent Sn in r²SCAN is often half the real one."], "structure": {"cell": {"a": 3.235, "c": 5.212}, "sites": [["Zn", "2b", "1/3", "2/3", 0], ["O", "2b", "1/3", "2/3", 0.3795]], "relaxed_in": "r²SCAN", "starting_structure": "a measured one from the Crystallography Open Database"}, "values": {"host_band_gap_eV": 2.53, "stable_charges": [1, 0, -1], "transition_levels": [{"charges": "+1/0", "above_valence_band_eV": 0.81, "below_conduction_band_eV": 1.71}, {"charges": "0/-1", "above_valence_band_eV": 1.57, "below_conduction_band_eV": 0.96}], "formation_energy_with_fermi_level_at_valence_band_top_eV": {"+1": 1.6, "0": 2.41, "-1": 3.98}, "formation_energy_with_fermi_level_in_mid_gap_eV": 2.41, "growth_for_these_energies": {"favours_the_defect": "most", "chemical_potentials_from_elements_at_0_K_eV": {"N": -1.03, "O": -3.27}, "in_equilibrium_with": ["N₂ gas at 1000 K and 1 bar", "elemental Zn"]}, "unpaired_electrons": {"+1": 2, "0": 1, "-1": 0}, "capture_of_a_carrier": {"charge_before": -1, "captures": "hole", "zero_phonon_line_eV": 1.57, "relaxation_energy_eV": 0.41, "mean_phonon_energy_meV": 46, "huang_rhys_factor": 8.9, "classical_barrier_to_nonradiative_capture_eV": 0.82, "emission_peak_if_radiative_eV": 1.16, "emission_width_at_300_K_eV": 0.38}}, "measured": ["Measured on ZnO (P63mc): defect level above the valence band 180 meV (for N, acceptor, photoluminescence).", "Measured on ZnO (wurtzite, P63mc): defect level above the valence band 209 meV, or 0.209 eV (for N, acceptor, bulk ZnO, DAP photoluminescence).", "Measured on ZnO (P63mc): defect level above the valence band 1.45 eV (single crystal, for N, deep acceptor, N on O site, charge transition level, excitation photoluminescence).", "Measured on ZnO (wurtzite, P63mc): defect level above the valence band 209 meV (for N, acceptor, bulk ZnO, DAP photoluminescence).", "Measured on ZnO (P63mc): defect level above the valence band 1.6 eV (for N, deep acceptor, (0/-1) transition, N on O site, photo-EPR)."], "ground_state": {"method": "r²SCAN", "program": "our DFT code", "energy_above_hull_meV_per_atom": 0, "magnetic_order": "none"}, "notes_on_the_results": {"notes": ["Aligned by the mean electrostatic potential, HSE06's valence-band top lies 0.92 eV below r²SCAN's, and its conduction-band bottom 0.38 eV above r²SCAN's, whose gap is 1.23 eV with the supercell's settings. Unless it is said below, a deep level stays put while those edges move, so its depth changes by that edge's shift.", "With r²SCAN, VASP also relaxed the states that are stable or nearly so in a larger supercell, of 140 atoms whose images lie 12.4 Å apart, and corrected them likewise. That changed their energies by +0.02 eV at +1, +0.05 eV at 0, +0.10 eV at 0 with the hole trapped and −0.04 eV at −1. The results include those changes, while the structures, the relaxation that follows a capture and any other state's energy are the first cell's. Counting from the valence-band top, the first cell alone gave (+1/0) at 0.79 eV; (0/−1) at 1.66 eV.", "At a charge of −1, it has 4 Zn at 1.90 Å, where O had 4 Zn at 1.97 Å. At a charge of 0, with one unpaired electron and 44% of the atoms' spin on one N, it has 4 Zn at 1.94 to 1.98 Å, where O had 4 Zn at 1.97 Å. At a charge of +1, with two unpaired electrons and 31% of the atoms' spin on one N, it has 4 Zn at 1.95 to 1.98 Å, where O had 4 Zn at 1.97 Å.", "At a charge of −1 the defect can capture a hole from the valence-band top, which frees 1.57 eV. The atoms then move, by 1.5 amu^½ Å in mass-weighted distance, and give 0.41 eV to phonons, so the emission peaks at 1.16 eV. Of that relaxation, 0.22 eV is the correction for the cell's size, mostly for the ions' polarisation beyond it. The motion and its forces are only those within the cell. By the forces that set off that motion, the phonons' mean energy is 46 meV, and so the Huang–Rhys factor is 8.9. That makes the band 0.32 eV wide at half its height in the cold, and 0.38 eV at 300 K. The two states' parabolas cross 0.82 eV up, which is the classical barrier to capture without light. Any error in HSE06's gap passes into these energies. Stiff modes rule the phonons' mean energy, so the Huang–Rhys factor is a lower bound. In our tests in GaN, this method's emission peaks were 0.15 to 0.9 eV too low.", "The level (+1/0) lies inside r²SCAN's own valence band, and would leave the gap if it moved with that edge to HSE06's. Each charge's spin was chosen in PBEsol, at a k-point that splits degenerate levels, so a higher one may be the true one. Only the nearest neighbours are listed, so longer bonds may be left out. HSE06 often makes so wide a gap too narrow, by a few tenths of an eV or, in the widest, by over 2 eV, so levels may lie further from one edge or both than is given, and one just inside the true gap may be missed. The edges' error also passes into the formation energies of charged states, and of those with a shallow or localised carrier."]}, "run_times": {"this_property": ["Our DFT code, r²SCAN single point (4 atoms, 245 k-points): 4 s on 4 vCPUs (Intel Xeon Platinum 8488C).", "Our DFT code, HSE06 single point with band energies (4 atoms, 405 k-points, bands at 1 k-point): 16 s on 16 vCPUs (AMD EPYC).", "Our DFT code, r²SCAN single point with band energies (4 atoms, 486 k-points, bands at 4 k-points): 6 s on 4 vCPUs (Intel Xeon Platinum 8488C).", "Our DFT code, r²SCAN DFPT Γ-point phonons, permittivity and Born charges with their ground state (4 atoms, 600 k-points, 600-point k-mesh for the density and further k-points of its own for the field's response): 44 s on 4 vCPUs (Intel Xeon).", "pydefect, finite-size charge corrections, 19 runs: 2 to 4 s each on 4 vCPUs (Intel Xeon), summing to 42 s.", "Its runs, timed or not, include those on the perfect crystal, and any on an element, but not those behind its hull of competing phases."]}}